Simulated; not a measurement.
{"formula": "BaSbO3", "space_group": "C2/m", "property": "band gap", "method": {"name": "HSE06, without phonons or spin–orbit coupling, but for the values that name the coupling", "program": "dft", "known_error": "In our tests on 31 oxides and halides of Zn, Cd, Ga, In, Ge, Sn or Sb, HSE06's gap was nearly always narrower than the measured one, by 0.55 eV on average."}, "notes": ["The change that spin–orbit coupling makes to the gap is from HSE06 made self-consistent with it.", "Coordinates of k are in the reciprocal axes of the conventional cell."], "structure": {"cell": {"a": 10.383, "b": 5.991, "c": 6.014, "beta": 125.34}, "sites": [["Ba", "4i", 0.2497, 0, 0.749], ["Sb", "2a", 0, 0, 0], ["Sb", "2d", 0, 0.5, 0.5], ["O", "4i", 0.264, 0, 0.2296], ["O", "8j", 0.0176, 0.2631, 0.2822]], "relaxed_in": "r²SCAN", "starting_structure": "a calculated one from the Open Quantum Materials Database"}, "values": {"band_gap_eV": 1.51, "gap_type": "indirect", "valence_top_at": "zone-boundary point k = (0.5, 0.5, −0.5)", "conduction_bottom_at": "zone-boundary point k = (0, 0, 0.5)", "least_direct_gap_eV": 2.71, "least_direct_gap_at": "zone-boundary point k = (0, 0, 0.5)", "band_gap_with_spin_orbit_eV": 1.49, "least_direct_gap_with_spin_orbit_eV": 2.7}, "measured": ["Measured on BaSbO3 (breathing-distorted cubic perovskite, Fm-3m): smallest direct gap 2.54 eV (powder, 300 K, diffuse reflectance spectroscopy)."], "ground_state": {"method": "r²SCAN", "program": "dft", "energy_above_hull_meV_per_atom": 69, "band_gap_eV": 1.04, "band_gap_with_spin_orbit_eV": 1.01, "magnetic_order": "none"}, "run_times": {"this_property": ["HSE06 single point with band energies, 3 runs (10 atoms): from 9 s (3×3×3 k-mesh, bands at 2 k-points) to 22 s (5×5×5 k-mesh, bands at 7 k-points) on 16 vCPUs (AMD EPYC), summing to 50 s.", "HSE06+SOC single point with band energies (10 atoms, 3×3×3 k-mesh, bands at 2 k-points): 49 s on 16 vCPUs (AMD EPYC).", "Together these used 26 vCPU-minutes."]}}